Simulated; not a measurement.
{"formula": "La3Ag", "space_group": "Imm2", "property": "Bader charges", "method": {"name": "r²SCAN, with Bader's analysis of the density", "program": "our DFT code", "known_error": "In our tests on over 100 crystals, our DFT code's and VASP's mean charges of an element differed by 0.01 e in the median, and by about 0.3 e at most, in perchlorates, where our DFT code's match a calculation with all the electrons."}, "notes": ["Sites are numbered by element in the order of the structure's list, and are given only where an element's atoms differ by 0.05 e or more.", "A Bader charge is not an oxidation state: in a salt it's usually smaller, and in an alloy it also counts how the atoms share the space.", "Our own script averages the atoms' charges, and gives any maximum of the density on a bond between two like atoms of a non-metal or metalloid to those atoms.", "Electrons between the atoms, as in an electride, count as an atom's unless the density has a maximum there."], "caution": "The crystal's structure or ground state is in some doubt; see the notes after the results.", "values": {"mean_charges_e": {"La": 0.47, "Ag": -1.42}, "charges_of_unlike_sites_e": {"La1": 0.65, "La2": 0.39}, "mean_basin_volumes_Å3": {"La": 31.9, "Ag": 32.5}}, "structure": {"cell": {"a": 3.744, "b": 11.526, "c": 5.941}, "sites": [["La", "2a", 0, 0, 0], ["La", "4d", 0, 0.2105, 0.4109], ["Ag", "2b", 0, 0.5, 0.0581]], "relaxed_in": "r²SCAN", "starting_structure": "a calculated one from the Alexandria database"}, "ground_state": {"method": "r²SCAN", "program": "our DFT code", "energy_above_hull_meV_per_atom": 28, "magnetic_order": "none"}, "notes_on_the_results": {"notes": ["The remaining notes are on the crystal's structure and ground state.", "Another structure of this formula, one from Alexandria in space group P4/mmm, lies 7 meV per atom below the crystal."]}, "run_times": {"this_property": ["Our DFT code, r²SCAN single point with Bader charges (4 atoms, 1,728 k-points): 92 s on 4 vCPUs (Intel Xeon)."]}}